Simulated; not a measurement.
{"formula": "LiHAt", "space_group": "C2/m", "property": "relaxed structure and formation energy", "method": {"name": "r²SCAN+rVV10", "program": "our DFT code", "known_error": "On layered crystals in our tests, it missed measured formation enthalpies by 0.08 eV per atom and volumes by 1.9% on average."}, "notes": ["A learned potential took the relaxation's first steps, and DFT finished it. No distortion of lower symmetry was looked for, except any that an order of spins or orbitals brings, so the crystal may be unstable against one.", "The values with spin–orbit coupling rest on a further run, with no atom moved. All the others leave it out. In our tests on six compounds, our DFT code and VASP differed by 0.01 eV per atom on average in the coupling's effect on the formation energy.", "The hull is built from a list of measured and predicted phases of these elements, in the same method. Most of those were relaxed by a learned potential and then loosely by DFT, which in a few left the potential's cell as it was.", "The formation energy leaves out zero-point energy, which matters with so much hydrogen.", "The formation energy is relative to bcc Li, H₂ molecules and solid At₂ (a calculated form, as the solid has never been made).", "Our list of phases has no other structure of this formula, so none was compared.", "Nearly all the compounds of At from which the hull is built are copies of like elements' compounds, so a missing competing phase is likelier than usual.", "Spin–orbit coupling, left out unless a result names it, is strong in At. In our r²SCAN tests it raised four astatides' formation energies by 0.2 eV per At atom, lowered KAtF₄'s by as much, and narrowed the astatides' gaps by up to 0.9 eV.", "Astatine has no stable isotope, so this crystal is radioactive.", "The gap in r²SCAN+rVV10 is typically 20 to 30% too narrow, by our tests.", "With spin–orbit coupling a gap in r²SCAN+rVV10 is usually too narrow, so it needn't be nearer the real one than the gap without."], "structure": {"cell": {"a": 8.179, "b": 4.746, "c": 8.427, "beta": 90.24}, "sites": [["Li", "4i", 0.1677, 0, 0.3762], ["H", "4i", 0.4627, 0, -0.0254], ["At", "4i", 0.1671, 0, 0.7198]], "relaxed_in": "r²SCAN+rVV10", "before_relaxation": {"source": "a guess, made by putting other elements into another crystal's structure, with its cell estimated from like compounds, by learned potentials and a fit to DFT's volumes", "space_group": "C2/m", "cell": {"a": 8.293, "b": 4.803, "c": 9.334, "beta": 91.58}, "sites": [["Li", "4i", 0.1636, 0, 0.3864], ["H", "4i", 0.4553, 0, 0.002], ["At", "4i", 0.1734, 0, 0.7009]]}}, "values": {"formation_energy_eV_per_atom": -0.739, "energy_above_hull_meV_per_atom": 27, "band_gap_eV": 4.55, "gap_is_direct": false, "least_direct_gap_eV": 4.59, "density_g_per_cm3": 4.43, "volume_Å3_per_atom": 27.26, "magnetic_order": "none", "formation_energy_with_spin_orbit_eV_per_atom": -0.658, "band_gap_with_spin_orbit_eV": 3.67, "least_direct_gap_with_spin_orbit_eV": 3.72, "dimensions_of_bonding": 2, "is_polar": false, "nearest_neighbours_Å": {"H–H": 0.74, "Li–At": 2.85}, "neighbours": {"Li": "4 At (3 at 2.85 and 1 at 2.90 Å) [LiAt₄ tetrahedron, angles 106 to 113°]", "H": "1 H at 0.74 Å", "At": "4 Li (3 at 2.85 and 1 at 2.90 Å)"}, "shortest_distances_of_other_pairs_Å": {"Li–Li": 3.43}, "lowest_mixture_of_other_formulas": [{"formula": "LiAt", "space_group": "P6_3/mmc", "share_of_atoms": 0.667, "formation_energy_eV_per_atom": -1.147, "structure_is_by_analogy": true}, {"formula": "H2", "space_group": "I4/mmm", "share_of_atoms": 0.333, "formation_energy_eV_per_atom": -0.004, "structure_is_from": "the Materials Project"}], "energy_above_that_mixture_meV_per_atom": 27}, "notes_on_the_results": {"notes": ["The strongest bonds, judged by their lengths, form layers and separate H₂ groups, and the shortest contact between those is H–At at 3.23 Å.", "No moments survive from a start with parallel spins.", "The band gap is indirect, from Γ to the zone-boundary point k = (1, 0, −0.5). The least direct gap lies at the zone-boundary point k = (0, 0, 0.5). Here k is in the reciprocal axes of the conventional cell."]}, "run_times": {"relaxation_and_ground_state": ["The learned potential PET-MAD, first guess at the structure, which DFT may not use (6 atoms): 9 s on 4 vCPUs (Intel Xeon).", "Our DFT code, r²SCAN+rVV10 single point, 2 runs (6 atoms, 50 k-points): 9 s and 33 s (spin-polarised) on 4 vCPUs (Intel Xeon).", "Our DFT code, r²SCAN+rVV10 relaxation, unconverged, 2 runs (6 atoms, 50 k-points): 3.8 min (30 steps) and 5.5 min (41 steps) on 4 vCPUs (Intel Xeon).", "Our DFT code, r²SCAN+rVV10 relaxation, unconverged (6 atoms, 256 k-points, 30 steps): 3.3 min on 16 vCPUs (Intel Xeon).", "Our DFT code, r²SCAN+rVV10 relaxation (6 atoms, 64 k-points, 13 steps): 1.8 min on 4 vCPUs (Intel Xeon).", "Our DFT code, r²SCAN+rVV10 relaxation (6 atoms, 256 k-points, 2 steps): 14 s on 16 vCPUs (Intel Xeon).", "Our DFT code, r²SCAN+rVV10 single point with band energies, 3 runs (6 atoms, 64 k-points): from 11 s (bands at 26 k-points) to 21 s (bands at 121 k-points) on 4 vCPUs (Intel Xeon), summing to 43 s.", "Our DFT code, r²SCAN+rVV10+SOC single point with band energies, 2 runs (6 atoms, 50 k-points): 18 s (bands at 10 k-points) and 98 s (with a search for the band edges over many further k-points) on 16 vCPUs (Intel Xeon).", "Together these used 2.3 vCPU-hours."]}}